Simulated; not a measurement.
{"formula": "Ba2Ga4Al", "space_group": "P2_1/m", "property": "electric field gradients and quadrupole couplings", "method": {"name": "r²SCAN", "program": "dft", "known_error": "In our tests on 74 crystals, 83 quadrupole couplings of various elements lay typically 10% from the measured ones, and within 25% four times in five, though small ones can be far off."}, "notes": ["The gradients are for atoms at rest. Vzz is the tensor's principal value of largest size. A coupling is the size of eQVzz/h, for the isotope's tabulated quadrupole moment Q (Stone, IAEA, INDC(NDS)-0833, 2021). A site's number counts its element's sites in the structure's order."], "structure": {"cell": {"a": 6.407, "b": 6.629, "c": 8.955, "beta": 109.1}, "sites": [["Ba", "2e", 0.1123, 0.25, 0.3938], ["Ba", "2e", 0.7486, 0.25, 0.974], ["Ga", "2e", 0.3002, 0.25, 0.0958], ["Ga", "2e", 0.708, 0.25, 0.5881], ["Ga", "4f", 0.4257, 0.5325, 0.689], ["Al", "2e", 0.1714, 0.25, 0.7802]], "relaxed_in": "r²SCAN", "starting_structure": "a calculated one from the Alexandria database"}, "values": {"sites": {"Ba1": {"Vzz_1e21_V_per_m2": 9.01, "asymmetry": 0.14, "isotope": "137Ba", "quadrupole_coupling_size_MHz": 51.4, "highest_NQR_line_MHz": 25.8}, "Ba2": {"Vzz_1e21_V_per_m2": 10.0, "asymmetry": 0.3, "isotope": "137Ba", "quadrupole_coupling_size_MHz": 57.1, "highest_NQR_line_MHz": 28.9}, "Ga1": {"Vzz_1e21_V_per_m2": -1.87, "asymmetry": 0.13, "isotope": "69Ga", "quadrupole_coupling_size_MHz": 7.72, "highest_NQR_line_MHz": 3.87}, "Ga2": {"Vzz_1e21_V_per_m2": -1.87, "asymmetry": 0.19, "isotope": "69Ga", "quadrupole_coupling_size_MHz": 7.75, "highest_NQR_line_MHz": 3.9}, "Ga3": {"Vzz_1e21_V_per_m2": -6.15, "asymmetry": 0.68, "isotope": "69Ga", "quadrupole_coupling_size_MHz": 25.4, "highest_NQR_line_MHz": 13.7}, "Al": {"Vzz_1e21_V_per_m2": -1.09, "asymmetry": 0.18, "Vzz_axis": "at 26° to its shortest bond (to Ga)", "isotope": "27Al", "quadrupole_coupling_size_MHz": 3.86, "highest_NQR_line_MHz": 1.15}}}, "ground_state": {"method": "r²SCAN", "program": "dft", "energy_above_hull_meV_per_atom": 116, "magnetic_order": "none"}, "notes_on_the_results": {"notes": ["By Löwdin's projections, Al's p orbital along the axis of Vzz holds 0.70 electrons, and the two across it 0.64 each on average. These counts move charge from anions to cations, so they compare only between sites with like neighbours, and to about 0.03 electron. In our tests an imbalance of under 0.2 electron followed the gradient poorly.", "At Ba1, Ba2, Ga1, Ga2 and Ga3, a coarser mesh of k-points may change the gradient by up to a quarter, or by 0.04 × 10²¹ V/m² where it is small."]}, "run_times": {"this_property": ["r²SCAN single point with electric field gradients, 2 runs (14 atoms): 10 s (240 k-points) and 21 s (540 k-points) on 16 vCPUs (AMD EPYC).", "r²SCAN single point (14 atoms, 240 k-points): 28 s on 16 vCPUs (Intel Xeon).", "Together these used 16 vCPU-minutes."]}}